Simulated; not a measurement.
{"property": "adsorption energy", "adsorbate": "CH3F", "adsorbate_name": "fluoromethane", "adsorbate_formula": "CH3F", "surface": "TiN(111), with a full layer of NH in the places of the next N", "series": ["Adsorption of the fluoromethanes on TiN(111), with a full layer of NH in the places of the next N, changing the number of F", "Adsorption of compounds of C on TiN(111), with a full layer of NH in the places of the next N, changing the ligands"], "definition": "The energy of the slab with one adsorbate, less those of the relaxed clean slab and the free adsorbate, so that a negative one means binding. It has no zero-point, thermal or spin–orbit term.", "method": "Plane-wave PAW DFT, with a dipole correction and Gaussian smearing of 0.2 eV, extrapolated to none. r²SCAN+rVV10 relaxed the slabs at a cutoff of 570 eV with a shifted 2×2 mesh, and their energies are single points with a shifted 3×3 mesh. rev-vdW-DF2 and vdW-DF2 each relaxed the lowest structure and its references again, with no search of its own (so a looser form may be lower in it) and with the slab scaled to its own lattice, at 510 eV (570 for vdW-DF2). The free adsorbate is in a box, at Γ with 0.01 eV of smearing. The DFT code's cutoffs are the middle of a smooth edge, and its single points have its search for lower electronic states. The slab's runs have no spin.", "slab": "The slab was cut from the bulk crystal, with 7 atomic layers, of which 4 are Ti. The lowest 3 are held at the bulk's places. A held layer of O covers its back. Its cell has 48 Ti, 48 N, 12 H and 12 O, and one adsorbate on one side, which is 1.08 per nm².", "search": "The learned potential PET-MAD with D3 and another learned potential proposed poses from 208 starts and 48 further moves. DFT took a few steps in 10 trials, and went on to relax 4. The search was for the whole molecule, and didn't look for its reactions, whose products may lie much lower. Starts were put in contact, so a barrier may lie between the gas and a structure here.", "known_errors": "This sort of face wasn't checked against measurements. On others r²SCAN+rVV10 mostly bound small adsorbates too strongly, with mean errors of 23% for atoms, radicals and CO on bare metals, 31% for other molecules there and 41% on bare conducting compounds. Against the RPA on its own structures, on Cu, Ru, Mo and TiN, r²SCAN+rVV10 bound molecules more strongly by 0.42 eV on average (44%, in 38 cases), and atoms and radicals by 0.45 eV (12%, in 17). rev-vdW-DF2 did so by 21% and 13%. In 70 random cases, two searches that were at least as thorough as this one differed by over 0.05 eV in five (by up to 1.2 eV, or about 50%), and in a sixth only one of them found a minimum with the molecule whole. So a lower structure is missed in a few per cent or more. In 25 cases, 1.3 to 2 times the area moved the energy by 0.02 eV on average (1%), and 0.19 at most. On ten metallic faces two more held layers moved CO's and O's energies by 0.06 eV on average (2%), and by 0.13 at most.", "notes": ["The full, ordered layer is an idealised ending."], "adsorption_energy_eV": {"r²SCAN+rVV10": -0.21, "rev-vdW-DF2": -0.17, "vdW-DF2": -0.2}, "agreement": "The 3 functionals agree on the sign. They span 0.04 eV, or 19% of r²SCAN+rVV10's value.", "in_r²SCAN+rVV10": {"geometry": {"about": "A bond here is a distance within 0.4 Å of the sum of two covalent radii, or 0.3 Å with H.", "binding": "No atom of it is within bonding distance of the surface, and it has no ordinary hydrogen bond.", "pair_that_comes_nearest_to_a_bond_ang": {"adsorbate F to surface H": 2.44}, "height_of_its_lowest_F_over_the_outermost_N_ang": 2.93, "its_most_changed_bonds_free_and_adsorbed_ang": {"C–F": [[1.386, 1.393]], "C–H": [[1.091, 1.09], [1.09, 1.091], [1.09, 1.091]]}, "largest_move_in_the_slab_but_for_H_ang": {"Ti": 0.02}, "shortest_distance_to_its_periodic_images_ang": 8.58}, "parts_of_the_energy_eV": {"straining_the_slab": 0.02, "straining_the_adsorbate": 0.0, "joining_the_two_in_those_shapes": -0.23}, "rVV10's_term_within_the_whole_eV": -0.13, "bader_charges_e": {"net_on_the_adsorbate's_atoms": -0.01}, "dipole_of_the_free_adsorbate_debye": 1.76, "work_function_clean_and_covered_eV": [2.49, 2.37], "vibrations": {"about": "Harmonic and unscaled. The slab is fixed. Modes against the surface are rough, and those under 100 cm⁻¹ aren't listed.", "free_per_cm": [3110, 3108, 3020, 1490, 1489, 1478, 1195, 1195, 1053], "adsorbed_per_cm": [3112, 3101, 3012, 1488, 1479, 1474, 1201, 1191, 1031, 121, 101], "change_of_zero_point_energy_on_adsorption_eV": 0.02}, "other_relaxed_structures": [{"binding": "No atom of it is within bonding distance of the surface. It accepts 1 hydrogen bond.", "energy_from_the_same_zero_eV": -0.2}], "structure": {"about": "In Å, from the slab's nearest atom, with z along the outward normal.", "cell_ang": [[10.347, 0.0, 0.0], [-5.174, 8.961, 0.0], [0.0, 0.0, 27.0]], "adsorbate": ["C -0.84 -1.50 2.16", "H -0.75 -1.37 3.24", "H -1.40 -0.67 1.72", "H 0.14 -1.57 1.70", "F -1.54 -2.68 1.92"], "nearest_atoms_of_the_slab": ["H 0.00 0.00 0.00", "H -0.11 -3.12 -0.01", "H -2.64 -1.66 -0.01", "H -2.59 -4.49 0.00", "H 2.58 -1.56 0.01", "H -2.64 1.46 0.01", "N -0.03 -3.04 -1.01", "N -0.02 -0.04 -1.01", "N -2.62 -1.54 -1.01", "N -2.61 -4.52 -1.01", "N 2.56 -1.54 -1.01", "N -2.61 1.45 -1.01", "Ti 0.84 -1.54 -2.07", "Ti -1.75 -0.05 -2.07"]}}, "as_the_other_functionals_relaxed_it": {"rev-vdW-DF2": {"lattice_longer_by_percent": 0.1, "distance_from_its_F_to_H_ang": 2.5}, "vdW-DF2": {"lattice_longer_by_percent": 2.5, "distance_from_its_F_to_H_ang": 2.5}}, "orbital_levels_from_the_vacuum_eV": {"about": "An empty level within 1.2 eV of the vacuum is left out.", "r²SCAN+rVV10": {"free_adsorbate": {"highest_filled": -8.42}}}, "runs_below": "They are those on the slab with its adsorbate, and any that ran out of memory. The references' had like inputs, and are left out with their warnings. The first steps were stopped after six on purpose, which the DFT code can call a failure.", "run_times": ["relaxations with a learned potential, and not DFT (125 atoms): 19 s on one shared H100.", "search for poses with the learned potential PET-MAD-S 1.6.0 and D3 (125 atoms): 1,650 s on 16 vCPUs (AMD EPYC).", "r²SCAN+rVV10 first steps from several poses in the DFT code, 3 runs (125 atoms): 600 to 771 s each on 8 vCPUs (AMD EPYC, Intel Xeon).", "r²SCAN+rVV10 relaxation, 2 runs (125 atoms): 76 to 150 s each on 8 vCPUs (AMD EPYC, Intel Xeon).", "r²SCAN+rVV10 forces at displaced structures, for vibrations, in the DFT code (125 atoms): 1,522 s on 8 vCPUs (AMD EPYC).", "run in the DFT code that needed more memory: 484 s on 8 vCPUs (AMD EPYC).", "r²SCAN+rVV10 single point (125 atoms): 243 s on 16 vCPUs (AMD EPYC).", "r²SCAN+rVV10 single point, 3 runs (125 atoms): 388 to 527 s each on 8 vCPUs (AMD EPYC, Intel Xeon).", "rev-vdW-DF2 relaxation (125 atoms): 190 s on 8 vCPUs (AMD EPYC).", "rev-vdW-DF2 single point (125 atoms): 211 s on 8 vCPUs (Intel Xeon).", "vdW-DF2 relaxation (125 atoms): 1,570 s on 8 vCPUs (Intel Xeon).", "vdW-DF2 single point (125 atoms): 148 s on 8 vCPUs (AMD EPYC)."]}